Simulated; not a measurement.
{"step": "the O vacancy + H₂ → 2 H on its cations", "site": "a vacancy of O", "place": "0.1 Å into the amorphous InGaZn₄O₇ from interface 2, amorphous InGaZn₄O₇ over amorphous HfO₂", "stack": "amorphous HfO₂ on amorphous InGaZn₄O₇", "series": ["the reactions of one O vacancy (at O188, a vacancy of O) in a stack of amorphous HfO₂ on amorphous InGaZn₄O₇, by the reagent", "the step the O vacancy + H₂ → 2 H on its cations, at the O vacancy of amorphous HfO₂ in a stack of amorphous HfO₂ on amorphous InGaZn₄O₇, by its depth at interface 2, amorphous InGaZn₄O₇ over amorphous HfO₂"], "model": "The clean cell has 263 atoms and is 11.0 × 11.0 Å in the plane. It repeats 14 Å of amorphous InGaZn₄O₇ and 12 Å of amorphous HfO₂, with no vacuum. The periodic stack has 14 Å of amorphous InGaZn₄O₇ and 12 Å of amorphous HfO₂, with two abrupt interfaces and no hydrogen. Both glasses were melted and quenched together, with walls to keep their cations from mixing, on the learned potential NEP89, and then annealed on the learned potential PET-MAD, while a restraint kept the layers from polarising along the normal. This one was chosen from 10 that r²SCAN relaxed, by their energies, gaps, built-in fields and odd coordinations. r²SCAN aged it by keeping whichever of 560 local disturbances lowered it, and relaxed its atoms and its period at a fixed area. It is one model of many possible local structures.", "method": "Plane-wave PAW DFT in our DFT code, with waves that fade out about a cutoff of 510 eV and end at 561, the one k-point (¼, ¼, ¼) and 0.01 eV of Gaussian smearing. A model of springs sketched routes for this step, with its possible partners and the sides from which they meet. A learned potential followed those, and proposed 2 routes. The meta-GGA r²SCAN took a single point at each one's top, and relaxed the ends of each, with all atoms free in a fixed lattice. It ran a climbing-image nudged elastic band of five inner images on 1 of them. The values in the screened hybrid HSE06, the double range-separated hybrid HISS, r²SCAN+rVV10 and the GGA RPBE are single points on r²SCAN's structures. The periodic images of each stage's fitted dipole are removed by this study's own model of layered dielectrics. Every functional's start, top and end were solved with a search for lower electronic states. This is one step at one site of one model, and another mechanism can be lower. The energies have no vibrations, tunnelling or temperature.", "known_errors": "Against 10 measured activation energies of H₂'s reaction with dangling bonds and of the H's loss, with zero-point terms, HSE06 was 0.35 eV off on average (16% of their size). That missed our marks, but beat predicting no change between like cases. The others' mean misses were: HISS 0.36 eV (17%), r²SCAN 0.39 eV (18%). At the Si and Ge of a channel, its barriers counted from H₂ in the gas were on average 0.33 eV too low (21%), and its energies to free an H atom 0.48 eV too high (18%). Some of the measured barriers count from H₂ dissolved in the oxide, which could move that first error by 0.1 eV (6%) either way. Those are all in Si, SiGe, SiC or SiO₂, and no other material's, passivant's or step's energy was checked. In 162 cases drawn at random, a wider search from another seed found a top over 0.1 eV lower in r²SCAN for 11, by up to 1.05 eV (65% of its barrier). In 124 cases, VASP's r²SCAN barrier on the same structures differed by 0.01 eV on average (0.9%).", "notes": ["In r²SCAN the path passes a well of at least 0.24 eV, so it is more than one step, and only one of its tops was climbed.", "The hybrids' values are single points on r²SCAN's path.", "In HSE06, HISS, r²SCAN, r²SCAN+rVV10 and RPBE the start has two electrons in the stack's own bands, or on atoms further from the site. Its energy then may depend on this thin cell, so no barrier or reaction energy uses it.", "In HSE06, HISS, r²SCAN, r²SCAN+rVV10 and RPBE the top has an electron in the stack's own bands, or on atoms further from the site. Its energy then may depend on this thin cell, so no barrier or reaction energy uses it."], "conventions": "The reaction energy is the end's less the start's. Each is this route's own local minimum, with the reactants or the products side by side, and their lowest form can lie well under it. Atoms keep their numbers in the clean stack, but for added ones and the site's own H, which follow those, and z runs across the layers. Each near atom is given in one periodic image, so a bond may cross the cell's edge. An IAO charge is an atom's charge in our DFT code's intrinsic atomic orbitals.", "bonds_in_r²SCAN": {"broken": ["Zn42–O193", "H264–H265"], "formed": ["Zn38–H265", "Zn42–H265", "Hf179–O198"]}, "paths": {"r²SCAN": {"distance_along_it_angstrom": [0.0, 1.04, 2.09, 3.34, 4.25, 5.23, 6.3], "uncorrected_energy_eV": [0.0, 0.25, 0.01, 1.34, 0.81, 0.37, 0.02], "lengths_angstrom": {"Zn38–H265": [2.84, 2.5, 2.78, 2.15, 1.78, 1.86, 1.8], "Zn42–O193": [1.97, 1.97, 1.97, 2.07, 2.64, 3.45, 3.48], "Zn42–H265": [2.37, 2.27, 2.37, 1.77, 1.64, 1.66, 1.63], "Hf148–H264": [2.26, 2.38, 2.26, 2.05, 1.96, 1.99, 2.03], "Hf179–O198": [3.1, 3.18, 3.15, 3.39, 3.32, 2.79, 2.2], "Hf180–H264": [2.35, 2.3, 2.35, 1.99, 1.86, 1.89, 1.94], "H264–H265": [0.77, 0.75, 0.77, 1.14, 1.95, 2.17, 2.51]}}}, "hydrogen's_vibrations_in_r²SCAN": {"moving_atoms_with_all_others_held": ["H264", "H265"], "harmonic_modes_per_cm": {"start": [445, 639, 790, 909, 980, 3992], "top": ["854i", 657, 783, 825, 1168, 1457], "end": [565, 872, 1022, 1217, 1573, 1632]}, "zero_point_energy_to_add_eV": {"barrier": {"H": -0.178, "D": -0.126}, "reverse_barrier": {"H": -0.123, "D": -0.087}, "reaction_energy": {"H": -0.054, "D": -0.038}}}, "electrons_in_HSE06": {"gap of amorphous InGaZn₄O₇, eV": 2.47, "start": {"iao_charges": {"H264": 0.02, "H265": 0.07, "Hf180": 1.47, "Zn42": 1.45, "Hf148": 1.46}}, "top": {"iao_charges": {"H264": -0.19, "H265": -0.25, "Hf180": 1.43, "Zn42": 1.43, "Hf148": 1.45}, "hirshfeld_spins": {"H265": 0.17, "Hf180": 0.12, "H264": 0.1, "Zn42": 0.07}}, "end": {"iao_charges": {"H264": -0.36, "H265": -0.56, "Hf180": 1.4, "Zn42": 1.43, "Hf148": 1.45}, "localised orbitals over the valence edge of amorphous InGaZn₄O₇": [{"eV": 0.96, "spin": "both", "filling": 1.0, "largest_shares": {"H265": 0.26, "O198": 0.15, "O193": 0.14, "Zn42": 0.09}}]}}, "ends_in_r²SCAN": {"start": [{"atom": "H264", "bonds_angstrom": {"H265": 0.765, "Hf148": 2.258, "Hf180": 2.348}, "bond_angles_degrees": [80.9, 84.1, 102.5]}, {"atom": "H265", "bonds_angstrom": {"H264": 0.765}}, {"atom": "Hf180", "bonds_angstrom": {"O141": 1.987, "O259": 2.106, "O253": 2.111, "O88": 2.111, "O119": 2.116, "O214": 2.257, "H264": 2.348}}, {"atom": "Zn42", "bonds_angstrom": {"O198": 1.889, "O193": 1.967, "O259": 2.124}, "bond_angles_degrees": [84.5, 121.8, 131.3]}, {"atom": "Hf148", "bonds_angstrom": {"O263": 2.016, "O209": 2.083, "O214": 2.084, "O226": 2.134, "O197": 2.19, "O207": 2.2, "H264": 2.258}}], "end": [{"atom": "H264", "bonds_angstrom": {"Hf180": 1.942, "Hf148": 2.034}, "bond_angles_degrees": [116.5]}, {"atom": "H265", "bonds_angstrom": {"Zn42": 1.626, "Zn38": 1.805}, "bond_angles_degrees": [104.7]}, {"atom": "Hf180", "bonds_angstrom": {"H264": 1.942, "O141": 1.971, "O119": 2.113, "O259": 2.141, "O253": 2.167, "O88": 2.192, "O214": 2.363}}, {"atom": "Zn42", "bonds_angstrom": {"H265": 1.626, "O198": 1.931, "O259": 1.978}, "bond_angles_degrees": [90.1, 111.6, 158.0]}, {"atom": "Hf148", "bonds_angstrom": {"H264": 2.034, "O209": 2.056, "O263": 2.068, "O214": 2.097, "O226": 2.161, "O197": 2.211, "O207": 2.246}}]}, "near_atoms_in_r²SCAN_angstrom": {"start": {"H265": [-0.13, -0.16, -0.87], "H264": [0.46, -0.5, -0.53], "Zn42": [-1.41, -0.98, 0.95], "Zn51": [1.53, -0.05, 1.65], "Zn38": [-0.65, 1.85, 1.06], "O226": [1.19, 1.75, 0.37], "O198": [-2.08, 0.69, 0.38], "O193": [0.29, -1.46, 1.82], "Hf148": [1.69, 1.07, -1.59], "O209": [-0.25, 1.76, -1.92], "O197": [2.58, -0.32, -0.15], "O259": [-0.91, -2.51, -0.43], "Hf180": [0.05, -2.06, -2.25], "O253": [-1.6, -0.74, -2.4], "O93": [0.1, 1.28, 2.87], "Zn61": [0.46, -3.24, 0.91], "O214": [1.67, -0.6, -2.83], "Hf179": [-2.1, 1.23, -2.67], "O204": [-1.77, -0.87, 3.31], "In18": [3.98, 1.19, 0.55], "O141": [1.63, -3.25, -2.42], "O263": [3.44, 2.05, -1.38], "Ga1": [-1.19, 0.79, 4.05], "Ga3": [-0.35, -2.27, 3.63], "O244": [-3.94, -2.07, -0.5], "O207": [1.84, 2.26, -3.43], "O88": [-1.37, -3.55, -2.71], "O119": [-0.41, -2.05, -4.31], "Hf152": [-2.43, -1.48, -4.16]}, "top, those over 0.1 Å from the start": {"H265": [0.0, 0.0, 0.0], "H264": [0.36, -0.43, -1.0], "Zn42": [-1.27, -0.9, 0.84], "Zn51": [1.46, -0.05, 1.53], "O226": [1.27, 1.84, 0.4], "O198": [-2.29, 0.72, 0.65], "O193": [0.35, -1.54, 1.95], "Hf180": [0.02, -1.96, -2.23], "O214": [1.88, -0.42, -3.07], "O204": [-1.76, -0.9, 3.42], "O141": [1.65, -3.09, -2.36], "O207": [1.78, 2.35, -3.41]}, "end, those over 0.1 Å from the start": {"H265": [-0.69, -0.09, 1.23], "H264": [0.32, -0.43, -1.04], "Zn42": [-1.45, -0.7, -0.07], "Zn51": [1.37, -0.04, 1.53], "Zn38": [-0.73, 1.7, 0.99], "O198": [-2.35, 0.98, -0.33], "O193": [0.94, -1.72, 2.26], "Hf148": [1.59, 1.06, -1.6], "O209": [-0.27, 1.87, -1.91], "Hf180": [0.1, -1.9, -2.29], "O253": [-1.71, -0.73, -2.36], "O93": [0.08, 1.37, 2.94], "Zn61": [0.47, -3.08, 0.96], "O214": [1.81, -0.46, -3.04], "Hf179": [-2.19, 1.32, -2.5], "O204": [-1.66, -0.93, 3.52], "In18": [3.85, 1.23, 0.54], "O141": [1.66, -3.11, -2.38], "O263": [3.35, 2.11, -1.38], "Ga3": [-0.22, -2.27, 3.64], "O244": [-3.85, -1.97, -0.5], "O88": [-1.4, -3.42, -2.78], "O119": [-0.4, -1.87, -4.34]}}, "in_a_second_code_eV": {"about": "r²SCAN single points on the same structures, over the start and uncorrected.", "VASP 6.6.1": {"top": 1.36, "end": 0.04}, "our DFT code": {"top": 1.28, "end": 0.02}}, "run_times": ["r²SCAN relaxation in our DFT code (263 atoms): 108 s on 16 vCPUs (AMD EPYC).", "r²SCAN single point with a search for lower states in our DFT code, 6 runs (262 to 264 atoms): 173 to 715 s each on 32 vCPUs (AMD EPYC, Intel Xeon).", "searches for saddles and their ends with a learned potential, and not DFT (264 atoms): 47 s on one shared H100.", "r²SCAN single point in our DFT code, 2 runs (264 atoms): 143 to 149 s each on 16 vCPUs (AMD EPYC, Intel Xeon).", "r²SCAN relaxation of a reaction's end in our DFT code, 5 runs (262 to 264 atoms): 144 to 522 s each on 16 vCPUs (AMD EPYC, Intel Xeon).", "r²SCAN elastic band in our DFT code (264 atoms): 2,032 s on 32 vCPUs (Intel Xeon).", "HSE06 single point with a search for lower states in our DFT code, 6 runs (262 to 264 atoms): 59 to 78 s each on one H200.", "HISS single point with a search for lower states in our DFT code, 6 runs (262 to 264 atoms): 78 to 130 s each on one H200.", "RPBE single point with a search for lower states in our DFT code, 6 runs (262 to 264 atoms): 107 to 461 s each on 32 vCPUs (AMD EPYC, Intel Xeon).", "r²SCAN+rVV10 single point with a search for lower states in our DFT code, 6 runs (262 to 264 atoms): 107 to 823 s each on 32 vCPUs (AMD EPYC, Intel Xeon).", "r²SCAN displacements of hydrogen in our DFT code, 3 runs (264 atoms): 442 to 612 s each on 16 vCPUs (AMD EPYC)."]}